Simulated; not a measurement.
{"formula": "La4Al2O9", "space_group": "P2_1/c", "property": "electric field gradients and quadrupole couplings", "method": {"name": "r²SCAN", "program": "dft", "known_error": "In our tests on 74 crystals, 83 quadrupole couplings of various elements lay typically 10% from the measured ones, and within 25% four times in five, though small ones can be far off."}, "notes": ["The gradients are for atoms at rest. Vzz is the tensor's principal value of largest size. A coupling is the size of eQVzz/h, for the isotope's tabulated quadrupole moment Q (Stone, IAEA, INDC(NDS)-0833, 2021). A site's number counts its element's sites in the structure's order.", "The remaining notes are on the crystal's structure and ground state.", "The gap in r²SCAN is typically 20 to 30% too narrow, by our tests."], "caution": "Some of these results are doubtful; see the notes after them.", "structure": {"cell": {"a": 7.946, "b": 11.087, "c": 11.449, "beta": 109.82}, "sites": [["La", "4e", 0.0246, 0.0943, 0.2922], ["La", "4e", 0.1667, 0.6256, 0.5737], ["La", "4e", 0.3369, 0.1262, 0.9173], ["La", "4e", 0.4721, 0.5811, 0.188], ["Al", "4e", 0.1503, 0.1937, 0.6229], ["Al", "4e", 0.2721, 0.6957, 0.8689], ["O", "4e", 0.0633, 0.7392, 0.8778], ["O", "4e", 0.0703, 0.0079, 0.8981], ["O", "4e", 0.1374, 0.2284, 0.4708], ["O", "4e", 0.2029, 0.0445, 0.6748], ["O", "4e", 0.2694, 0.7172, 0.2388], ["O", "4e", 0.281, 0.2156, 0.2471], ["O", "4e", 0.279, 0.5443, 0.8268], ["O", "4e", 0.4146, 0.7336, 0.0172], ["O", "4e", 0.4252, 0, 0.1064]], "relaxed_in": "r²SCAN", "starting_structure": "a calculated one from the Materials Project"}, "values": {"sites": {"La1": {"Vzz_1e21_V_per_m2": 14.6, "asymmetry": 0.89, "isotope": "139La", "quadrupole_coupling_size_MHz": 72.8, "highest_NQR_line_MHz": 14.3}, "La2": {"Vzz_1e21_V_per_m2": -10.6, "asymmetry": 0.66, "isotope": "139La", "quadrupole_coupling_size_MHz": 52.7, "highest_NQR_line_MHz": 10.8}, "La3": {"Vzz_1e21_V_per_m2": 15.6, "asymmetry": 0.43, "isotope": "139La", "quadrupole_coupling_size_MHz": 77.6, "highest_NQR_line_MHz": 16.3}, "La4": {"Vzz_1e21_V_per_m2": 20.9, "asymmetry": 0.27, "isotope": "139La", "quadrupole_coupling_size_MHz": 104, "highest_NQR_line_MHz": 22.2}, "Al1": {"Vzz_1e21_V_per_m2": 1.97, "asymmetry": 0.78, "Vzz_axis": "at 73° to its shortest bond (to O)", "isotope": "27Al", "quadrupole_coupling_size_MHz": 6.98, "highest_NQR_line_MHz": 1.92}, "Al2": {"Vzz_1e21_V_per_m2": 2.0, "asymmetry": 0.71, "Vzz_axis": "at 74° to its shortest bond (to O)", "isotope": "27Al", "quadrupole_coupling_size_MHz": 7.1, "highest_NQR_line_MHz": 1.97}, "O1": {"Vzz_1e21_V_per_m2": -1.64, "asymmetry": 0.78, "isotope": "17O", "quadrupole_coupling_size_MHz": 1.01, "highest_NQR_line_MHz": 0.278}, "O2": {"Vzz_1e21_V_per_m2": -0.97, "asymmetry": 0.71, "isotope": "17O", "quadrupole_coupling_size_MHz": 0.599, "highest_NQR_line_MHz": 0.166}, "O3": {"Vzz_1e21_V_per_m2": 2.1, "asymmetry": 0.22, "isotope": "17O", "quadrupole_coupling_size_MHz": 1.3, "highest_NQR_line_MHz": 0.387}, "O4": {"Vzz_1e21_V_per_m2": 1.29, "asymmetry": 0.81, "isotope": "17O", "quadrupole_coupling_size_MHz": 0.8, "highest_NQR_line_MHz": 0.218}, "O5": {"Vzz_1e21_V_per_m2": 1.88, "asymmetry": 0.16, "isotope": "17O", "quadrupole_coupling_size_MHz": 1.16, "highest_NQR_line_MHz": 0.347}, "O6": {"Vzz_1e21_V_per_m2": 1.65, "asymmetry": 0.04, "isotope": "17O", "quadrupole_coupling_size_MHz": 1.02, "highest_NQR_line_MHz": 0.306}, "O7": {"Vzz_1e21_V_per_m2": -1.3, "asymmetry": 0.49, "isotope": "17O", "quadrupole_coupling_size_MHz": 0.804, "highest_NQR_line_MHz": 0.231}, "O8": {"Vzz_1e21_V_per_m2": 1.65, "asymmetry": 0.48, "isotope": "17O", "quadrupole_coupling_size_MHz": 1.02, "highest_NQR_line_MHz": 0.295}, "O9": {"Vzz_1e21_V_per_m2": 0.84, "asymmetry": 0.23, "isotope": "17O", "quadrupole_coupling_size_MHz": 0.519, "highest_NQR_line_MHz": 0.154}}}, "ground_state": {"method": "r²SCAN", "program": "dft", "energy_above_hull_meV_per_atom": 12, "magnetic_order": "none"}, "notes_on_the_results": {"notes": ["By Löwdin's projections, Al1's p orbital along the axis of Vzz holds 0.41 electrons, and the two across it 0.45 each on average; Al2's p orbital along the axis of Vzz holds 0.41 electrons, and the two across it 0.45 each on average. These counts move charge from anions to cations, so they compare only between sites with like neighbours, and to about 0.03 electron. In our tests an imbalance of under 0.2 electron followed the gradient poorly.", "Where the asymmetry is near 1, Vzz's sign and axis say little."]}, "run_times": {"this_property": ["r²SCAN single point with electric field gradients (60 atoms, 48 k-points): 59 s on 16 vCPUs (AMD EPYC).", "r²SCAN single point (60 atoms, 48 k-points): 63 s on 16 vCPUs (AMD EPYC).", "Together these used 33 vCPU-minutes."]}}